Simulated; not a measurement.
{"series": "Zr on the Al site of amorphous Al₂O₃ in a stack of amorphous ZrO₂ on amorphous Al₂O₃, by its depth at interface 1, amorphous ZrO₂ under amorphous Al₂O₃", "what_changes": "its depth, and with it the local bonds and strain, and the potential of any built-in field, which in a glass is an accident of this small cell", "about": "These values are gathered from the members' own records, and the series may have further members that aren't given here. A pair of members is compared in the methods that have both. The methods disagree on it if two put it in opposite orders, each by more than any stated margin, and it's otherwise too close to tell if one is within that margin. Signs are counted likewise. A percentage is null where the mean size is within the margin. Agreement between methods doesn't show that they're right.", "quantities": [{"quantity": "the level +1/0, in eV over the valence edge of amorphous ZrO₂", "methods_and_checks": ["Plane-wave PAW DFT, with waves that fade out about a cutoff of 510 eV and end at 561, the one k-point (¼, ¼, ¼) and 0.01 eV of Gaussian smearing. The meta-GGA r²SCAN and the screened hybrid HSE06 each relaxed all the atoms, at a fixed lattice. Each cell is a periodic stack of 200 to 350 atoms or so, and a charge's images are corrected for in a model of layered dielectrics. Each charge has the lowest form that a search found near that site with the charge kept at the defect. Where a level lies outside the stack's gap, one of its charges is only metastable, and may lie several eV over a form that gives its carrier to the bands. A layer's band edges are calculated apart, in the same functional on a k-mesh, and lined up by the potential at its inner atoms. They are the bulk material's, and lack a thin layer's confinement, though a monolayer's are those of the lone sheet. A crystal's have r²SCAN's shift from spin–orbit coupling, which nothing else has, and a glass's lie in the tails of its bands. Against 10 measured levels of dangling bonds at Si and SiC under SiO₂, HSE06 was 0.58 eV off on average (28% of the gap). That failed our check, as it did no better between like cases than predicting no change. On Si its +1/0 levels were on average 0.31 eV too low (28%), and its 0/−1 levels 0.13 eV too high (12%). On SiC those of a C adatom over a second-layer C, which may not be the measured centre, were 2.01 eV too high (62%). Against 46 measured levels of main-group defects in bulk crystals, placed in the middle of such stacks' channels, HSE06 gave a value for 43, and was 0.13 eV off on average (7% of the gap). That missed our marks, but beat predicting no change between like cases. Against 24 measured levels of transition metals placed likewise, HSE06 was 0.18 eV off on average (13% of the gap). That passed our check. Against 9 measured levels in insulators, which are less surely assigned, HSE06 gave a value for 7, and was 0.54 eV off on average (8% of the insulator's calculated gap), mostly too low. That missed our marks, but beat predicting no change between like cases. Against 36 measured valence offsets at insulators, HSE06 was 0.73 eV off on average (36% of their size), mostly too low. That missed our marks, but beat predicting no change between like cases. HSE06's isotropic hyperfine couplings were a median of 22% from 9 measured ones. That missed our marks, but beat predicting no change between like cases."], "members": [{"member": "0.8 Å into the amorphous Al₂O₃ from interface 1, amorphous ZrO₂ under amorphous Al₂O₃ (at Al156, which was bonded to five O)", "note": "In HSE06's charge +1, 0 and −1 the stack has rebonded well beyond the defect, and an atom over 5 Å away has moved by over 1 Å. Its energy and levels include that rearrangement. In HSE06's charge +1, 0 and −1 the atoms that have moved or rebonded reach nearly or right across the cell, so that form may need its own periodic images. A cell of twice the area gave no check of it.", "HSE06": 4.29, "HISS": 4.84, "TASK": 4.01, "r²SCAN": 3.52}, {"member": "1.0 Å into the amorphous Al₂O₃ from interface 1, amorphous ZrO₂ under amorphous Al₂O₃ (at Al134, which was bonded to five O)", "note": "In HSE06 these two charges are never the lowest together. A cell of twice the area moves HSE06's energy of charge −1 by +0.22 eV, so the values aren't converged to better than that. In a cell of twice the area, charge −1 relaxed to other bonds, which is part of its change there.", "HSE06": 4.81, "HISS": 5.46, "TASK": 4.29, "r²SCAN": 3.92}], "agreement": {"margin": 0.05, "HISS against HSE06": {"on_each_member's_sign": {"agree": 2, "disagree": 0}, "on_each_pair's_order": {"agree": 1, "disagree": 0}, "mean_difference": 0.6, "mean_absolute_difference_as_percent_of_the_mean_size": 13.2, "mean_absolute_difference_in_changes_between_members_as_percent_of_their_mean_size": 19.2}, "TASK against HSE06": {"on_each_member's_sign": {"agree": 2, "disagree": 0}, "on_each_pair's_order": {"agree": 1, "disagree": 0}, "mean_difference": -0.4, "mean_absolute_difference_as_percent_of_the_mean_size": 8.8, "mean_absolute_difference_in_changes_between_members_as_percent_of_their_mean_size": 46.2}, "r²SCAN against HSE06": {"on_each_member's_sign": {"agree": 2, "disagree": 0}, "on_each_pair's_order": {"agree": 1, "disagree": 0}, "mean_difference": -0.83, "mean_absolute_difference_as_percent_of_the_mean_size": 18.2, "mean_absolute_difference_in_changes_between_members_as_percent_of_their_mean_size": 23.1}}}, {"quantity": "the level 0/−1, in eV over the valence edge of amorphous ZrO₂", "methods_and_checks": ["Plane-wave PAW DFT, with waves that fade out about a cutoff of 510 eV and end at 561, the one k-point (¼, ¼, ¼) and 0.01 eV of Gaussian smearing. The meta-GGA r²SCAN and the screened hybrid HSE06 each relaxed all the atoms, at a fixed lattice. Each cell is a periodic stack of 200 to 350 atoms or so, and a charge's images are corrected for in a model of layered dielectrics. Each charge has the lowest form that a search found near that site with the charge kept at the defect. Where a level lies outside the stack's gap, one of its charges is only metastable, and may lie several eV over a form that gives its carrier to the bands. A layer's band edges are calculated apart, in the same functional on a k-mesh, and lined up by the potential at its inner atoms. They are the bulk material's, and lack a thin layer's confinement, though a monolayer's are those of the lone sheet. A crystal's have r²SCAN's shift from spin–orbit coupling, which nothing else has, and a glass's lie in the tails of its bands. Against 10 measured levels of dangling bonds at Si and SiC under SiO₂, HSE06 was 0.58 eV off on average (28% of the gap). That failed our check, as it did no better between like cases than predicting no change. On Si its +1/0 levels were on average 0.31 eV too low (28%), and its 0/−1 levels 0.13 eV too high (12%). On SiC those of a C adatom over a second-layer C, which may not be the measured centre, were 2.01 eV too high (62%). Against 46 measured levels of main-group defects in bulk crystals, placed in the middle of such stacks' channels, HSE06 gave a value for 43, and was 0.13 eV off on average (7% of the gap). That missed our marks, but beat predicting no change between like cases. Against 24 measured levels of transition metals placed likewise, HSE06 was 0.18 eV off on average (13% of the gap). That passed our check. Against 9 measured levels in insulators, which are less surely assigned, HSE06 gave a value for 7, and was 0.54 eV off on average (8% of the insulator's calculated gap), mostly too low. That missed our marks, but beat predicting no change between like cases. Against 36 measured valence offsets at insulators, HSE06 was 0.73 eV off on average (36% of their size), mostly too low. That missed our marks, but beat predicting no change between like cases. HSE06's isotropic hyperfine couplings were a median of 22% from 9 measured ones. That missed our marks, but beat predicting no change between like cases."], "members": [{"member": "0.8 Å into the amorphous Al₂O₃ from interface 1, amorphous ZrO₂ under amorphous Al₂O₃ (at Al156, which was bonded to five O)", "note": "In HSE06's charge +1, 0 and −1 the stack has rebonded well beyond the defect, and an atom over 5 Å away has moved by over 1 Å. Its energy and levels include that rearrangement. In HSE06's charge +1, 0 and −1 the atoms that have moved or rebonded reach nearly or right across the cell, so that form may need its own periodic images. A cell of twice the area gave no check of it.", "HSE06": 4.42, "HISS": 5.21, "TASK": 3.92, "r²SCAN": 3.58}, {"member": "1.0 Å into the amorphous Al₂O₃ from interface 1, amorphous ZrO₂ under amorphous Al₂O₃ (at Al134, which was bonded to five O)", "note": "In HSE06 these two charges are never the lowest together. A cell of twice the area moves HSE06's energy of charge −1 by +0.22 eV, so the values aren't converged to better than that. In a cell of twice the area, charge −1 relaxed to other bonds, which is part of its change there.", "HSE06": 4.45, "HISS": 5.11, "TASK": 4.13, "r²SCAN": 3.74}], "agreement": {"margin": 0.05, "HISS against HSE06": {"on_each_member's_sign": {"agree": 2, "disagree": 0}, "on_each_pair's_order": {"agree": 0, "disagree": 0, "too_close_to_tell": 1}, "mean_difference": 0.725, "mean_absolute_difference_as_percent_of_the_mean_size": 16.3, "mean_absolute_difference_in_changes_between_members_as_percent_of_their_mean_size": null}, "TASK against HSE06": {"on_each_member's_sign": {"agree": 2, "disagree": 0}, "on_each_pair's_order": {"agree": 0, "disagree": 0, "too_close_to_tell": 1}, "mean_difference": -0.41, "mean_absolute_difference_as_percent_of_the_mean_size": 9.2, "mean_absolute_difference_in_changes_between_members_as_percent_of_their_mean_size": null}, "r²SCAN against HSE06": {"on_each_member's_sign": {"agree": 2, "disagree": 0}, "on_each_pair's_order": {"agree": 0, "disagree": 0, "too_close_to_tell": 1}, "mean_difference": -0.775, "mean_absolute_difference_as_percent_of_the_mean_size": 17.5, "mean_absolute_difference_in_changes_between_members_as_percent_of_their_mean_size": null}}}, {"quantity": "the formation energy of charge +1, in eV, with atoms exchanged with their elements and the Fermi level at the valence edge of amorphous ZrO₂", "methods_and_checks": ["Plane-wave PAW DFT, with waves that fade out about a cutoff of 510 eV and end at 561, the one k-point (¼, ¼, ¼) and 0.01 eV of Gaussian smearing. The meta-GGA r²SCAN and the screened hybrid HSE06 each relaxed all the atoms, at a fixed lattice. Each cell is a periodic stack of 200 to 350 atoms or so, and a charge's images are corrected for in a model of layered dielectrics. Each charge has the lowest form that a search found near that site with the charge kept at the defect. Where a level lies outside the stack's gap, one of its charges is only metastable, and may lie several eV over a form that gives its carrier to the bands. A layer's band edges are calculated apart, in the same functional on a k-mesh, and lined up by the potential at its inner atoms. They are the bulk material's, and lack a thin layer's confinement, though a monolayer's are those of the lone sheet. A crystal's have r²SCAN's shift from spin–orbit coupling, which nothing else has, and a glass's lie in the tails of its bands. Against 10 measured levels of dangling bonds at Si and SiC under SiO₂, HSE06 was 0.58 eV off on average (28% of the gap). That failed our check, as it did no better between like cases than predicting no change. On Si its +1/0 levels were on average 0.31 eV too low (28%), and its 0/−1 levels 0.13 eV too high (12%). On SiC those of a C adatom over a second-layer C, which may not be the measured centre, were 2.01 eV too high (62%). Against 46 measured levels of main-group defects in bulk crystals, placed in the middle of such stacks' channels, HSE06 gave a value for 43, and was 0.13 eV off on average (7% of the gap). That missed our marks, but beat predicting no change between like cases. Against 24 measured levels of transition metals placed likewise, HSE06 was 0.18 eV off on average (13% of the gap). That passed our check. Against 9 measured levels in insulators, which are less surely assigned, HSE06 gave a value for 7, and was 0.54 eV off on average (8% of the insulator's calculated gap), mostly too low. That missed our marks, but beat predicting no change between like cases. Against 36 measured valence offsets at insulators, HSE06 was 0.73 eV off on average (36% of their size), mostly too low. That missed our marks, but beat predicting no change between like cases. HSE06's isotropic hyperfine couplings were a median of 22% from 9 measured ones. That missed our marks, but beat predicting no change between like cases."], "members": [{"member": "0.8 Å into the amorphous Al₂O₃ from interface 1, amorphous ZrO₂ under amorphous Al₂O₃ (at Al156, which was bonded to five O)", "note": "In HSE06's charge +1, 0 and −1 the stack has rebonded well beyond the defect, and an atom over 5 Å away has moved by over 1 Å. Its energy and levels include that rearrangement. In HSE06's charge +1, 0 and −1 the atoms that have moved or rebonded reach nearly or right across the cell, so that form may need its own periodic images. A cell of twice the area gave no check of it.", "HSE06": -3.58, "HISS": -4.04, "r²SCAN": -2.9}, {"member": "1.0 Å into the amorphous Al₂O₃ from interface 1, amorphous ZrO₂ under amorphous Al₂O₃ (at Al134, which was bonded to five O)", "note": "A cell of twice the area moves HSE06's energy of charge −1 by +0.22 eV, so the values aren't converged to better than that. In a cell of twice the area, charge −1 relaxed to other bonds, which is part of its change there.", "HSE06": -4.32, "HISS": -4.97, "r²SCAN": -3.47}, {"member": "2.0 Å into the amorphous Al₂O₃ from interface 1, amorphous ZrO₂ under amorphous Al₂O₃ (at Al127, which was bonded to five O)", "HSE06": -4.26, "HISS": -4.91, "r²SCAN": -3.43}, {"member": "5.0 Å into the amorphous Al₂O₃ from interface 1, amorphous ZrO₂ under amorphous Al₂O₃ (at Al146, which was bonded to five O)", "HSE06": -4.6, "HISS": -5.34, "r²SCAN": -3.65}], "agreement": {"margin": 0.05, "all methods": {"on_each_member's_sign": {"agree": 4, "disagree": 0}, "on_each_pair's_order": {"agree": 5, "disagree": 0, "too_close_to_tell": 1}}, "HISS against HSE06": {"on_each_member's_sign": {"agree": 4, "disagree": 0}, "on_each_pair's_order": {"agree": 6, "disagree": 0}, "mean_difference": -0.625, "mean_absolute_difference_as_percent_of_the_mean_size": 14.9, "mean_absolute_difference_in_changes_between_members_as_percent_of_their_mean_size": 26.9}, "r²SCAN against HSE06": {"on_each_member's_sign": {"agree": 4, "disagree": 0}, "on_each_pair's_order": {"agree": 5, "disagree": 0, "too_close_to_tell": 1}, "mean_difference": 0.827, "mean_absolute_difference_as_percent_of_the_mean_size": 19.7, "mean_absolute_difference_in_changes_between_members_as_percent_of_their_mean_size": 26.6}}}, {"quantity": "the formation energy of charge 0, in eV, with atoms exchanged with their elements", "methods_and_checks": ["Plane-wave PAW DFT, with waves that fade out about a cutoff of 510 eV and end at 561, the one k-point (¼, ¼, ¼) and 0.01 eV of Gaussian smearing. The meta-GGA r²SCAN and the screened hybrid HSE06 each relaxed all the atoms, at a fixed lattice. Each cell is a periodic stack of 200 to 350 atoms or so, and a charge's images are corrected for in a model of layered dielectrics. Each charge has the lowest form that a search found near that site with the charge kept at the defect. Where a level lies outside the stack's gap, one of its charges is only metastable, and may lie several eV over a form that gives its carrier to the bands. A layer's band edges are calculated apart, in the same functional on a k-mesh, and lined up by the potential at its inner atoms. They are the bulk material's, and lack a thin layer's confinement, though a monolayer's are those of the lone sheet. A crystal's have r²SCAN's shift from spin–orbit coupling, which nothing else has, and a glass's lie in the tails of its bands. Against 10 measured levels of dangling bonds at Si and SiC under SiO₂, HSE06 was 0.58 eV off on average (28% of the gap). That failed our check, as it did no better between like cases than predicting no change. On Si its +1/0 levels were on average 0.31 eV too low (28%), and its 0/−1 levels 0.13 eV too high (12%). On SiC those of a C adatom over a second-layer C, which may not be the measured centre, were 2.01 eV too high (62%). Against 46 measured levels of main-group defects in bulk crystals, placed in the middle of such stacks' channels, HSE06 gave a value for 43, and was 0.13 eV off on average (7% of the gap). That missed our marks, but beat predicting no change between like cases. Against 24 measured levels of transition metals placed likewise, HSE06 was 0.18 eV off on average (13% of the gap). That passed our check. Against 9 measured levels in insulators, which are less surely assigned, HSE06 gave a value for 7, and was 0.54 eV off on average (8% of the insulator's calculated gap), mostly too low. That missed our marks, but beat predicting no change between like cases. Against 36 measured valence offsets at insulators, HSE06 was 0.73 eV off on average (36% of their size), mostly too low. That missed our marks, but beat predicting no change between like cases. HSE06's isotropic hyperfine couplings were a median of 22% from 9 measured ones. That missed our marks, but beat predicting no change between like cases."], "members": [{"member": "0.8 Å into the amorphous Al₂O₃ from interface 1, amorphous ZrO₂ under amorphous Al₂O₃ (at Al156, which was bonded to five O)", "note": "In HSE06's charge +1, 0 and −1 the stack has rebonded well beyond the defect, and an atom over 5 Å away has moved by over 1 Å. Its energy and levels include that rearrangement. In HSE06's charge +1, 0 and −1 the atoms that have moved or rebonded reach nearly or right across the cell, so that form may need its own periodic images. A cell of twice the area gave no check of it.", "HSE06": 0.71, "HISS": 0.79, "r²SCAN": 0.62}, {"member": "1.0 Å into the amorphous Al₂O₃ from interface 1, amorphous ZrO₂ under amorphous Al₂O₃ (at Al134, which was bonded to five O)", "note": "A cell of twice the area moves HSE06's energy of charge −1 by +0.22 eV, so the values aren't converged to better than that. In a cell of twice the area, charge −1 relaxed to other bonds, which is part of its change there.", "HSE06": 0.49, "HISS": 0.48, "r²SCAN": 0.45}], "agreement": {"margin": 0.05, "all methods": {"on_each_member's_sign": {"agree": 2, "disagree": 0}, "on_each_pair's_order": {"agree": 1, "disagree": 0}}, "HISS against HSE06": {"on_each_member's_sign": {"agree": 2, "disagree": 0}, "on_each_pair's_order": {"agree": 1, "disagree": 0}, "mean_difference": 0.035, "mean_absolute_difference_as_percent_of_the_mean_size": 7.5, "mean_absolute_difference_in_changes_between_members_as_percent_of_their_mean_size": 40.9}, "r²SCAN against HSE06": {"on_each_member's_sign": {"agree": 2, "disagree": 0}, "on_each_pair's_order": {"agree": 1, "disagree": 0}, "mean_difference": -0.065, "mean_absolute_difference_as_percent_of_the_mean_size": 10.8, "mean_absolute_difference_in_changes_between_members_as_percent_of_their_mean_size": 22.7}}}, {"quantity": "the formation energy of charge −1, in eV, with atoms exchanged with their elements and the Fermi level at the valence edge of amorphous ZrO₂", "methods_and_checks": ["Plane-wave PAW DFT, with waves that fade out about a cutoff of 510 eV and end at 561, the one k-point (¼, ¼, ¼) and 0.01 eV of Gaussian smearing. The meta-GGA r²SCAN and the screened hybrid HSE06 each relaxed all the atoms, at a fixed lattice. Each cell is a periodic stack of 200 to 350 atoms or so, and a charge's images are corrected for in a model of layered dielectrics. Each charge has the lowest form that a search found near that site with the charge kept at the defect. Where a level lies outside the stack's gap, one of its charges is only metastable, and may lie several eV over a form that gives its carrier to the bands. A layer's band edges are calculated apart, in the same functional on a k-mesh, and lined up by the potential at its inner atoms. They are the bulk material's, and lack a thin layer's confinement, though a monolayer's are those of the lone sheet. A crystal's have r²SCAN's shift from spin–orbit coupling, which nothing else has, and a glass's lie in the tails of its bands. Against 10 measured levels of dangling bonds at Si and SiC under SiO₂, HSE06 was 0.58 eV off on average (28% of the gap). That failed our check, as it did no better between like cases than predicting no change. On Si its +1/0 levels were on average 0.31 eV too low (28%), and its 0/−1 levels 0.13 eV too high (12%). On SiC those of a C adatom over a second-layer C, which may not be the measured centre, were 2.01 eV too high (62%). Against 46 measured levels of main-group defects in bulk crystals, placed in the middle of such stacks' channels, HSE06 gave a value for 43, and was 0.13 eV off on average (7% of the gap). That missed our marks, but beat predicting no change between like cases. Against 24 measured levels of transition metals placed likewise, HSE06 was 0.18 eV off on average (13% of the gap). That passed our check. Against 9 measured levels in insulators, which are less surely assigned, HSE06 gave a value for 7, and was 0.54 eV off on average (8% of the insulator's calculated gap), mostly too low. That missed our marks, but beat predicting no change between like cases. Against 36 measured valence offsets at insulators, HSE06 was 0.73 eV off on average (36% of their size), mostly too low. That missed our marks, but beat predicting no change between like cases. HSE06's isotropic hyperfine couplings were a median of 22% from 9 measured ones. That missed our marks, but beat predicting no change between like cases."], "members": [{"member": "0.8 Å into the amorphous Al₂O₃ from interface 1, amorphous ZrO₂ under amorphous Al₂O₃ (at Al156, which was bonded to five O)", "note": "In HSE06's charge +1, 0 and −1 the stack has rebonded well beyond the defect, and an atom over 5 Å away has moved by over 1 Å. Its energy and levels include that rearrangement. In HSE06's charge +1, 0 and −1 the atoms that have moved or rebonded reach nearly or right across the cell, so that form may need its own periodic images. A cell of twice the area gave no check of it.", "HSE06": 5.13, "HISS": 6.0, "r²SCAN": 4.2}, {"member": "1.0 Å into the amorphous Al₂O₃ from interface 1, amorphous ZrO₂ under amorphous Al₂O₃ (at Al134, which was bonded to five O)", "note": "A cell of twice the area moves HSE06's energy of charge −1 by +0.22 eV, so the values aren't converged to better than that. In a cell of twice the area, charge −1 relaxed to other bonds, which is part of its change there.", "HSE06": 4.94, "HISS": 5.6, "r²SCAN": 4.19}], "agreement": {"margin": 0.05, "all methods": {"on_each_member's_sign": {"agree": 2, "disagree": 0}, "on_each_pair's_order": {"agree": 0, "disagree": 0, "too_close_to_tell": 1}}, "HISS against HSE06": {"on_each_member's_sign": {"agree": 2, "disagree": 0}, "on_each_pair's_order": {"agree": 1, "disagree": 0}, "mean_difference": 0.765, "mean_absolute_difference_as_percent_of_the_mean_size": 15.2, "mean_absolute_difference_in_changes_between_members_as_percent_of_their_mean_size": 110.5}, "r²SCAN against HSE06": {"on_each_member's_sign": {"agree": 2, "disagree": 0}, "on_each_pair's_order": {"agree": 0, "disagree": 0, "too_close_to_tell": 1}, "mean_difference": -0.84, "mean_absolute_difference_as_percent_of_the_mean_size": 16.7, "mean_absolute_difference_in_changes_between_members_as_percent_of_their_mean_size": 94.7}}}]}